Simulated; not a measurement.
{"formula": "HfTiMn2", "space_group": "P4/mmm", "property": "magnetic ground state among collinear orders", "method": {"name": "r²SCAN", "program": "dft", "known_error": "On metals of V to Ni other than oxides and halides in our tests, it told rightly whether a magnet has a net moment or is an antiferromagnet in 82 of 96, made strong magnets' net moments 14% too large on average, and gave moments to 13 of 22 that have no magnetic order. Its competing phases and elements may have used any of our builds. Put on one zero, their energies agreed within 0.13 meV per atom in nine of ten, but about one magnetic run in fifty ended in another state."}, "notes": ["The moments are spins alone, and a site's is that within a sphere whose radius is about 0.4 of its atom's shortest bond.", "The values with spin–orbit coupling rest on a further run, with no atom moved and the spins started along c. All the others leave it out.", "Moments that are too large can reverse the polarisation's sign, as they do in iron.", "In our tests r²SCAN made most magnetic metals' net moments too large, a few by over half. A weak moment can be several times too large, and even a large one may not be real.", "r²SCAN's large moments on Mn made several metals' volumes over 5% too large in our tests."], "caution": "Some of these results are doubtful; see the notes after them.", "values": {"magnetic_order": "ferrimagnetic", "kind_of_order_is_decided_in_this_method": true, "net_moment_μB_per_formula_unit": 3.79, "magnetisation_T": 0.67, "site_moments_μB": {"Hf": -0.5, "Ti": -1.1, "Mn": 3.11}, "spin_polarisation_at_fermi_level_percent": -45, "with_spin_orbit": {"sizes_of_spin_moments_μB": {"Hf": 0.5, "Ti": 1.1, "Mn": 3.11}, "net_spin_moment_μB_per_formula_unit": 3.78}, "without_it_on_the_same_k_points": {"sizes_of_spin_moments_μB": {"Hf": 0.5, "Ti": 1.1, "Mn": 3.11}, "net_spin_moment_μB_per_formula_unit": 3.8}, "list_of_orders": [{"order": "the ground state's order (spins opposed in all of the Mn–Ti pairs at 2.67 Å, none of the Mn–Mn pairs at 2.86 Å, none at 3.19 Å and none at 3.55 Å)", "energy_meV_per_magnetic_atom": 0}, {"order": "spins opposed in all of the Mn–Ti pairs at 2.67 Å, none of the Mn–Mn pairs at 2.86 Å, none at 3.19 Å and all at 3.55 Å", "energy_meV_per_magnetic_atom": 38}, {"order": "spins opposed in none of the Mn–Mn pairs at 2.86 Å, half at 3.19 Å and none at 3.55 Å (no moment on Ti)", "energy_meV_per_magnetic_atom": 117}]}, "structure": {"cell": {"a": 3.193, "c": 6.416}, "sites": [["Hf", "1a", 0, 0, 0], ["Ti", "1b", 0, 0, 0.5], ["Mn", "2h", 0.5, 0.5, 0.2771]], "relaxed_in": "r²SCAN", "starting_structure": "a calculated one from the Alexandria database"}, "ground_state": {"method": "r²SCAN", "program": "dft", "energy_above_hull_meV_per_atom": 78}, "notes_on_the_results": {"notes": ["By their coarse meshes of k-points, the list's energies can be several meV off.", "The polarisation is averaged over about 0.1 eV, and is negative since it favours the minority spin.", "This is the lowest state found from 14 collinear starts. The list's distances and energies, per Mn, are from rougher runs with fewer k-points, on the structure relaxed from parallel spins. Some spins of a parallel start turned over by themselves, so there is no relaxed parallel state to compare with. The list leaves out further states, from +196 up."]}}